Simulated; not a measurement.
{"formula": "LiHoO2", "space_group": "P2_1/c", "property": "Seebeck coefficient against doping and temperature", "of": {"carriers": "electrons"}, "method": {"name": "Boltzmann equation at a constant relaxation time, on r²SCAN's bands with spin–orbit coupling", "program": "VASP 6.6.1 and BoltzTraP2 26.3.1", "known_error": "In our only tests with gaps over 1 eV in r²SCAN, on three oxides and TiCoSb, whose gaps reach 2.2 eV, it fell short of all 14 measured coefficients, typically by a third."}, "notes": ["The bands are VASP's, with its own PAW files, since our DFT code can't give spin–orbit coupling with the PAW files that we made to hold 4f in the core. So their gap without the coupling can differ from the ground state's.", "BoltzTraP2 interpolated the bands from 557 k-points that symmetry leaves distinct, and misses further points near the edges by about 1 meV.", "Each mass is that of one parabolic band with as many electrons and the same conductivity or Seebeck coefficient.", "The values without an axis are for grains of all orientations side by side. In so low a symmetry the axes are the conductivity's principal ones, which are found anew at each doping and temperature.", "While one sign of carrier conducts, the coefficient depends on how the relaxation time changes with energy, and not on its length. The second set of values has scattering in proportion to the density of states, which in doped crystals missed measurements by more, nearly always falling short, and sometimes had the wrong sign.", "The highest power factor is sought among the dopings of 10¹⁷ to 10²¹ per cm³ that give the coefficient the carriers' own sign, and leave the Fermi level within 0.5 eV of the gap.", "Doping only moves the Fermi level in the static crystal's bands, which is crude at 10²¹ per cm³. Phonon drag and polarons are left out, and whether the crystal can be so doped or so heated isn't calculated.", "The remaining notes are on the crystal's structure and ground state.", "A real form can lie above another if it is made at high pressure or temperature. DFT can also misrank two forms, as r²SCAN puts rutile above anatase, and hcp Co above bcc.", "Ho is calculated as trivalent, with its 4f electrons held in the core, so their moment and levels are left out. Its PAW file is pslibrary's, regenerated with an added f projector that was set by agreement with VASP.", "The gap in r²SCAN is usually too narrow, but the 4f levels that are left out, above all Pr's and Tb's, can really lie inside a wide gap, and make the real one narrower still."], "caution": "Some of these results are doubtful; see the notes after them.", "values": {"net_doping_per_cm3": [1e+18, 1e+19, 1e+20, 1e+21], "seebeck_coefficient_microvolt_per_K": {"300 K": [-396, -206, -65, null], "600 K": [-486, -291, -119, null], "900 K": [-540, -343, -161, null]}, "seebeck_coefficient_with_scattering_by_density_of_states_microvolt_per_K": {"300 K": [-346, -163, -40, null], "600 K": [-436, -243, -81, null], "900 K": [-488, -292, -115, null]}, "seebeck_coefficient_by_axis_microvolt_per_K": {"best conducting": {"300 K": [-396, -206, -65, null], "600 K": [-486, -291, -119, null], "900 K": [-540, -343, -161, null]}, "second": {"300 K": [-396, -206, -65, null], "600 K": [-486, -290, -119, null], "900 K": [-539, -343, -160, null]}, "third": {"300 K": [-396, -206, -65, null], "600 K": [-486, -291, -119, null], "900 K": [-540, -343, -161, null]}}, "conductivity_over_relaxation_time_1e18_per_ohm_m_s": {"300 K": [0.06, 0.59, 5.6, null], "600 K": [0.058, 0.57, 5.5, null], "900 K": [0.056, 0.55, 5.4, null]}, "conductivity_over_relaxation_time_by_axis_1e18_per_ohm_m_s": {"best conducting": {"300 K": [0.074, 0.73, 7.0, null], "600 K": [0.071, 0.71, 6.8, null], "900 K": [0.069, 0.69, 6.6, null]}, "second": {"300 K": [0.054, 0.53, 5.0, null], "600 K": [0.052, 0.52, 4.9, null], "900 K": [0.05, 0.5, 4.8, null]}, "third": {"300 K": [0.052, 0.51, 4.9, null], "600 K": [0.05, 0.5, 4.8, null], "900 K": [0.048, 0.48, 4.6, null]}}, "fermi_level_above_the_conduction_band_bottom_eV": {"300 K": [-0.05, 0.02, 0.16, null], "600 K": [-0.16, -0.04, 0.15, null], "900 K": [-0.29, -0.11, 0.12, null]}, "conductivity_mass_in_electron_masses": {"300 K": [0.47, 0.47, 0.5, null], "600 K": [0.49, 0.49, 0.51, null], "900 K": [0.51, 0.51, 0.53, null]}, "seebeck_mass_in_electron_masses": {"300 K": [0.47, 0.47, 0.48, null], "600 K": [0.47, 0.47, 0.48, null], "900 K": [0.48, 0.48, 0.48, null]}, "highest_power_factor_over_relaxation_time_1e10_W_per_m_K2_s": {"300 K": 2.9, "600 K": 7.9, "900 K": 14}, "doping_at_that_power_factor_per_cm3": {"300 K": 3e+19, "600 K": 8e+19, "900 K": 1e+20}, "seebeck_coefficient_at_that_power_factor_microvolt_per_K": {"300 K": -131, "600 K": -136, "900 K": -137}, "gap_of_these_bands_eV": 4.73}, "structure": {"cell": {"a": 6.144, "b": 6.086, "c": 6.236, "beta": 119.42}, "sites": [["Li", "4e", 0.2062, 0.157, 0.432], ["Ho", "4e", 0.2676, 0.6311, 0.5231], ["O", "4e", 0.0474, 0.6079, 0.7364], ["O", "4e", 0.4869, 0.1742, 0.1509]], "relaxed_in": "r²SCAN", "starting_structure": "a calculated one from the Materials Project"}, "ground_state": {"method": "r²SCAN", "program": "our DFT code", "energy_above_hull_meV_per_atom": 13, "magnetic_order_without_4f_moments": "none"}, "notes_on_the_results": {"notes": ["The bands have a gap of 4.73 eV, against a gap of 4.76 eV without spin–orbit coupling. The 4f electrons of Ho are held in the core. That leaves out their moments, which would scatter the carriers, and their levels, which may lie in the gap and trap them.", "Within 0.3 eV of their bottom, the conduction bands have minima at Γ (one valley).", "A null Seebeck coefficient at one doping is where the Fermi level would lie over 0.5 eV beyond the gap, which wasn't calculated.", "The remaining notes are on the crystal's structure and ground state.", "The crystal lies 13 meV per atom above another structure of this formula, one built by analogy with a form of LiDyO₂, in space group Pnma."]}, "run_times": {"this_property": ["VASP, r²SCAN single point (16 atoms, 3×3×3 k-mesh, light settings): 2.0 min on 4 vCPUs (AMD EPYC).", "VASP, r²SCAN single point (16 atoms, 5×5×5 k-mesh): 4.2 min on 16 vCPUs (AMD EPYC).", "VASP, r²SCAN single point with band energies (16 atoms, 48 k-points, bands at 123 k-points): 6.3 min on 16 vCPUs (AMD EPYC).", "VASP, r²SCAN+SOC single point with band energies, 3 runs (16 atoms, 48 k-points): from 32 min (bands at 64 k-points) to 87 min (bands at 261 k-points) on 16 vCPUs, summing to 3.1 h.", "BoltzTraP2, band interpolation and Boltzmann transport (16 atoms, 11 bands, 557 irreducible k-points): 10 s on 4 vCPUs (AMD EPYC).", "BoltzTraP2, band interpolation and search for valleys (16 atoms, 11 bands, 557 irreducible k-points): 5 s on 4 vCPUs (AMD EPYC).", "Together these used 53 vCPU-hours."]}}